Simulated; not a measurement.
{"formula": "Cu3NbS4", "space_group": "P-43m", "property": "relaxed structure and ground state", "method": {"name": "r²SCAN0", "program": "dft", "in_general": "The crystal is relaxed with density functional theory in a plane-wave PAW code, using r²SCAN0, a hybrid of r²SCAN with a quarter of exact exchange, with spin. DFT starts from a learned potential's guess (PET-MAD or PET-OMat) where that lies near the starting structure, and from the starting structure too where the guess goes far. A few collinear magnetic orders are tried wherever a moment survives, and the relaxation keeps the starting symmetry unless such an order lowers it. All this is at 0 K, for perfectly ordered crystals, without zero-point energy, spin–orbit coupling, a Hubbard U or long-range dispersion forces. Here r²SCAN relaxes each crystal first and searches its magnetic orders. r²SCAN0 then relaxes it again on a coarser k-mesh, and its energy is corrected to the usual mesh by the change that r²SCAN shows between the two. In HSE06, where we tested it, that leaves an error of about 2 meV per atom in an insulator, and up to 20 in a metal. Where both functionals give a crystal no moments and a gap of over 0.15 eV, and r²SCAN shows that the coarser mesh displaces its structure, that is corrected in the same way.", "caveats": ["Here k is in the reciprocal axes of the conventional cell. r²SCAN0 is meant for wide gaps. In our tests, those that it put under 5 eV were 0.8 eV too wide on average."]}, "structure": {"cell": {"a": 5.528}, "sites": [["Cu", "3c", 0, 0.5, 0.5], ["Nb", "1b", 0.5, 0.5, 0.5], ["S", "4e", 0.2608, 0.2608, 0.2608]], "relaxed_in": "r²SCAN0", "starting_structure": "a measured one from the Crystallography Open Database", "before_relaxation": {"space_group": "P-43m", "cell": {"a": 5.5}, "sites": [["Cu", "3c", 0, 0.5, 0.5], ["Nb", "1b", 0.5, 0.5, 0.5], ["S", "4e", 0.2574, 0.2574, 0.2574]]}}, "values": {"volume_Å3_per_atom": 21.12, "density_g_per_cm3": 4.05, "formation_energy_eV_per_atom": -0.824, "band_gap_eV": 3.53, "least_direct_gap_eV": 4.04, "magnetic_order": "none"}, "measured": ["Measured at 294 K: a = 5.500 Å (Kars et al., Acta Crystallographica E, 2005; COD 2206580). The relaxed volume is 1.5% larger. In the measured cell, the relaxed fractional coordinates put every atom within 0.04 Å of its measured place."], "notes_on_the_results": {"notes": ["Relaxed Cu₃NbS₄: space group P-43m, 8 atoms in the primitive cell, 21.12 Å³ per atom, 4.05 g/cm³", "Neighbours: Cu has 4 S at 2.36 Å and 2 Nb at 2.76 Å [CuS₄ tetrahedron, angles 105 to 112°]. Nb has 4 S at 2.29 Å and 6 Cu at 2.76 Å [NbS₄ tetrahedron]. S has 1 Nb at 2.29 Å and 3 Cu at 2.36 Å. The shortest Cu–Cu distance is 3.91 Å.", "Formation energy: −0.824 eV per atom, from fcc Cu (space group Fm-3m), bcc Nb (space group Im-3m) and orthorhombic S₈ (space group Fddd).", "Magnetism: no moments.", "r²SCAN had relaxed the crystal to 20.63 Å³ per atom.", "Band gap (r²SCAN0): 3.53 eV, indirect, from R to X. The least direct gap is 4.04 eV, at a point near k = (0.5, 0.5, 0.28). On this structure r²SCAN's gap is 1.86 eV, and its least direct gap is 2.30 eV. Here k is in the reciprocal axes of the conventional cell. r²SCAN0 is meant for wide gaps. In our tests, those that it put under 5 eV were 0.8 eV too wide on average."]}, "run_times": {"this_calculation": ["r²SCAN single point, 4 runs (8 atoms): from 5 s (32 k-points) to 10 s (54 k-points, spin-polarised) on 4 vCPUs (AMD EPYC), summing to 32 s.", "r²SCAN relaxation (8 atoms, 54 k-points, 5 steps): 9 s on 4 vCPUs (AMD EPYC).", "r²SCAN0 relaxation (8 atoms, 32 k-points, 5 steps): 24 s on 16 vCPUs (AMD EPYC).", "r²SCAN single point with band energies, 3 runs (8 atoms, 54 k-points): from 8 s (bands at 36 k-points) to 10 s (bands at 14 k-points) on 4 vCPUs, summing to 26 s.", "r²SCAN0 single point with band energies (8 atoms, 54 k-points, bands at 5 k-points): 14 s on 16 vCPUs (AMD EPYC).", "Together these used 15 vCPU-minutes."]}}